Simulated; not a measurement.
{"formula": "KNa2P3O9", "space_group": "P-1", "property": "point defect", "of": {"defect": "Ba on K's site"}, "method": {"name": "HSE06 supercell at one k-point, with the atoms held where r²SCAN left them after a search in PBEsol, and corrected for its size", "program": "VASP 6.6.1, with our DFT code for the band gap and the permittivities, and pydefect 0.10.1 for the correction"}, "notes": ["Charges from +1 to −1 were calculated, in a supercell of 90 atoms whose images lie 10.8 Å apart. There, at one mean-value k-point, away from Γ, VASP relaxed eleven defect structures with PBEsol, and then, with r²SCAN, the best at each charge that the defect held. A relaxation stops, often at its first step in the second functional, once it is predicted to gain under 4 meV more in the first or 8 meV in the second, and that gain is counted. One that runs out of steps may have up to 50 meV left. The size correction (after Kumagai and Oba) uses a static permittivity of 5.4 to 6.7 by axis.", "This Ba has its usual valence at a charge of +1, so at −1 the last electrons may be trapped on the host's atoms beside it. Only the nearest neighbours are listed, so longer bonds may be left out.", "The remaining notes are on the crystal's structure and ground state.", "The gap in r²SCAN is typically 20 to 30% too narrow, by our tests."], "caution": "Some of these results are doubtful; see the notes after them.", "values": {"host_band_gap_eV": 7.16, "stable_charges": null, "transition_levels": [{"charges": "+1/-1", "above_valence_band_eV": null, "below_conduction_band_eV": null}]}, "structure": {"cell": {"a": 6.728, "b": 6.878, "c": 9.449, "alpha": 86.91, "beta": 70.04, "gamma": 75.55}, "sites": [["K", "2i", 0.1588, 0.4648, 0.1628], ["Na", "2i", 0.2274, 0.9273, 0.8294], ["Na", "2i", 0.2851, 0.2166, 0.4869], ["P", "2i", 0.237, 0.7448, 0.4763], ["P", "2i", 0.2931, 0.9547, 0.1942], ["P", "2i", 0.3746, 0.3877, 0.7811], ["O", "2i", 0.0623, 0.6496, 0.5671], ["O", "2i", 0.1492, 0.8723, 0.3503], ["O", "2i", 0.1576, 0.0042, 0.0963], ["O", "2i", 0.248, 0.2659, 0.7386], ["O", "2i", 0.2583, 0.5785, 0.8697], ["O", "2i", 0.3326, 0.867, 0.548], ["O", "2i", 0.3943, 0.1067, 0.2294], ["O", "2i", 0.4317, 0.5682, 0.3662], ["O", "2i", 0.479, 0.7483, 0.1264]], "relaxed_in": "r²SCAN", "starting_structure": "a measured one from the Crystallography Open Database"}, "ground_state": {"method": "r²SCAN", "program": "our DFT code", "energy_above_hull_meV_per_atom": 1, "magnetic_order": "none"}, "notes_on_the_results": {"notes": ["VASP then ran HSE06 on three of the defect's structures and on the perfect cell, with the atoms held. Those are the states that were stable in r²SCAN or might become so, and the hybrid hasn't tested any other charge. The valence-band top is the perfect cell's highest level, moved by r²SCAN's step from its k-point to the true top, and the gap of 7.2 eV is HSE06's by our DFT code.", "The study in r²SCAN has these doubts. At a charge of −1, but for the move of the conduction-band bottom to HSE06's, electrons are bound hardly more deeply than in the perfect crystal, if at all, and may lie on the host. So that charge isn't counted. Whether a charge more negative than +1 is stable isn't known, since that turns on an energy that this method can't give. The hybrid ran only on its structures, so a level beside a charge of −1 isn't settled here either.", "As the Fermi level rises through the gap, the defect's charge seems to go from +1 to −1. (+1/−1) isn't settled, and came out 5.37 eV above the valence-band top and 1.79 eV below the conduction-band bottom. It takes more than one electron at once (negative U), and there the charge 0 lies 0.69 eV higher.", "Counting from the valence-band top, the study from r²SCAN's energies, in the same gap, has (+1/−1) at 5.26 eV. Not all of that study's levels are settled.", "At a charge of +1, it has 9 O at 2.66 to 3.19 Å, where K had 9 O at 2.67 to 3.28 Å. At a charge of −1, it has 9 O at 2.66 to 3.17 Å, where K had 7 O at 2.67 to 3.17 Å, and one O atom has moved 1.1 Å off its site.", "At a charge of −1 the extra electrons spread widely from each of the search's usual starting structures that settled in PBEsol, whose conduction band lies too low. So four distorted starting structures were relaxed again at a k-point where that band lies 0.85 eV higher. The lowest structure that kept those electrons localised was relaxed in r²SCAN at the usual k-point, and kept them there too.", "HSE06 often makes so wide a gap too narrow, by a few tenths of an eV or, in the widest, by over 2 eV, so levels may lie further from one edge or both than is given, and one just inside the true gap may be missed."], "on_the_method": {"known_error": "Twenty donors' levels were 0.13 eV from measured ones on average, but the eight deeper than 0.1 eV were 0.3 off and the worst 1.2."}}, "run_times": {"this_property": ["Our DFT code, r²SCAN single point (30 atoms, 24 k-points): 23 s on 4 vCPUs (AMD EPYC).", "Our DFT code, HSE06 single point with band energies (30 atoms, 18 k-points, bands at 3 k-points): 2.1 min on 16 vCPUs (AMD EPYC).", "Our DFT code, r²SCAN single point with band energies (30 atoms, 60 k-points, bands at 4 k-points): 13 s on 16 vCPUs (AMD EPYC).", "Our DFT code, r²SCAN DFPT Γ-point phonons, permittivity and Born charges with their ground state (30 atoms, 24 k-points, further k-points of its own for the field's response): 87 s on 16 vCPUs (AMD EPYC).", "pydefect, finite-size charge corrections, 13 runs: 2 s each on 4 vCPUs, summing to 26 s.", "Its runs, timed or not, include those on the perfect crystal, and the semilocal search for the defect's structures."]}}